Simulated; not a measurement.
{"material": "CaAu₅ on β-Ga₂O₃(100)", "family": "contacts to zinc oxide and gallium oxide", "design": {"semiconductor": "beta-Ga2O3", "face": "(100)", "contact": "CaAu5"}, "name": "CaAu₅ on β-Ga₂O₃(100)", "semiconductor": "beta-Ga2O3", "semiconductor_face": "(100)", "contact": "CaAu5", "contact_structure": "relaxed from COD 1510549", "contact_space_group": "F-43m", "spin": "none, so any magnetic order is left out", "terminating_element": null, "segregated_element": null, "method": "Periodic cells of alternating semiconductor and contact, each with two interfaces and its own orientation of the contact, which takes the strain. The learned potential PET-MAD chose each cell's endings and arrangement. The DFT code then relaxed all but the semiconductor's middle in r²SCAN (PAW, 480 eV). A barrier joins r²SCAN's Fermi level to the bulk's HSE06 band edges through the electrostatic potential in that middle. It and the interface energy are means of the cell's two interfaces. The interface energy is against the bulk semiconductor and the strained contact, whose strain energy is the learned potential's, at the chemical potentials given, which are in the middle of any range that is left free, and against the pure element for any added atoms. That with no reservoir has each cell at the potentials that favour it least, of those that the two crystals allow. A relaxation has settled once its forces are under 0.12 eV/Å and the next step promises under 0.03 eV, or once they are under 0.35 eV/Å and two steps have gained under 0.03 eV.", "check_against_measurements": {"summary": "This method failed its comparison with measurements on such contacts. Against published electron barriers of 28 contacts on ZnO and β-Ga₂O₃, it was 0.57 eV off (root mean square), and 0.28 eV too low on average. The difference between two contacts was 0.75 eV off, which is worse than the 0.25 eV of predicting none, as it makes barriers vary with the metal far more than measured ones do. Compounds and interface energies are unchecked. That comparison came before the search was made to favour stoichiometric faces, and a rerun of most of its cases was still worse than predicting none. The calculated gaps of ZnO and β-Ga₂O₃ are only 2.50 and 4.19 eV, against a measured 3.35 (as quoted in Allen's thesis, University of Canterbury, 2008) and 4.88 (as quoted by Mock et al., Physical Review B 96, 245205, 2017), so hole barriers are probably too low. So these values are this method's, and aren't known to be a real contact's.", "properties": {}}, "notes": ["every interface is clean and at 0 K; the search lets the outer 3 to 4 Å of each crystal mix, which for a reactive metal can take up most or all of the contact, as that may be only 11 Å thick", "the search is short and can miss the lowest arrangement, and the barriers have no image lowering or band bending", "the k-mesh is shifted to leave out the zone's centre, so states at a band's very edge aren't sampled; a negative barrier means that the Fermi level lies in the band, and its size is rough", "in choosing the cells, any more or less O than a stoichiometric face has was priced at whichever end of the semiconductor's range of chemical potentials favours it least"], "caution": "Some of these results are doubtful; see the notes after them.", "electron_barrier_eV": 0.32, "hole_barrier_eV": 3.87, "hse06_band_gap_eV": 4.19, "interface_energy_J_per_m2": -1.21, "interface_energy_with_no_reservoir_J_per_m2": 0.8, "values_are": "means over the cells", "cells_without_a_result": 0, "barrier_standard_error_eV": 0.27, "barrier_standard_error_is": "from the 0.27 eV by which such a contact's cells usually scatter", "chemical_potentials_against_the_elements_eV": {"Ga": -2.61, "O": -1.74, "Ca": -1.34, "Au": -0.27}, "cells": [{"contact_face": "(111)", "contact_strains_percent": [5.3, -4.5], "area_angstrom2": 52.9, "formula": "Au30Ca12Ga54O84", "electron_barrier_eV": 0.32, "hole_barrier_eV": 3.87, "interface_energy_J_per_m2": -1.21, "rough_electron_barriers_at_the_semiconductors_upper_and_lower_faces_from_the_field_in_its_middle_eV": [0.1, 0.54], "k_mesh": [6, 4, 1], "largest_force_eV_per_angstrom": 0.197, "relaxation_settled": true, "thickest_mixed_layer_angstrom": 1.1, "contact_atoms": 42, "contact_atoms_over_3.6_angstrom_from_the_semiconductors": 26, "structure_from_the_learned_potential": {"lattice_angstrom": [[0.0, 5.808, 0.0], [-9.115, 0.0, 0.0], [1.819, 1.922, 44.463]], "species": ["Au", "Au", "Au", "Au", "Au", "Au", "Au", "Au", "Au", "Ca", "Au", "Ca", "Ca", "Ga", "O", "O", "O", "Ca", "Ga", "Ga", "O", "O", "O", "O", "O", "O", "O", "O", "Ga", "O", "Ga", "Ga", "Ga", "Ga", "Ga", "O", "O", "O", "O", "O", "O", "Ga", "Ga", "Ga", "Ga", "Ga", "Ga", "O", "O", "O", "O", "O", "O", "O", "O", "O", "O", "O", "O", "Ga", "Ga", "Ga", "Ga", "Ga", "Ga", "O", "O", "O", "O", "O", "O", "Ga", "Ga", "Ga", "Ga", "Ga", "Ga", "O", "O", "O", "O", "O", "O", "O", "O", "O", "O", "O", "O", "Ga", "Ga", "Ga", "Ga", "Ga", "Ga", "O", "O", "O", "O", "O", "O", "Ga", "Ga", "Ga", "Ga", "Ga", "Ga", "O", "O", "O", "O", "O", "O", "O", "O", "O", "O", "O", "O", "Ga", "Ga", "Ga", "Ga", "Ga", "Ga", "O", "O", "O", "O", "O", "O", "Ga", "Ga", "Ga", "Ga", "Ga", "O", "O", "O", "O", "Ga", "O", "O", "O", "Ga", "Ga", "O", "O", "Ca", "O", "O", "O", "Ca", "Ca", "Ga", "Ca", "Au", "Au", "Au", "Au", "Au", "Au", "Au", "Au", "Au", "Au", "Ca", "Ca", "Au", "Au", "Au", "Au", "Au", "Au", "Au", "Au", "Au", "Au", "Ca", "Ca"], "cartesian_positions_angstrom": [[-5.614, 2.626, -19.03], [-7.917, 0.893, -18.831], [-1.134, 2.341, -18.639], [-1.13, 5.346, -18.23], [-3.58, 4.128, -18.041], [-3.385, 1.242, -17.127], [-7.988, 3.976, -17.111], [-5.79, 5.632, -17.249], [-5.772, 2.556, -16.268], [-8.686, 1.05, -16.016], [-1.502, 3.481, -16.109], [-4.082, 4.799, -14.691], [-7.409, 4.121, -13.942], [-1.763, 2.449, -13.931], [-8.471, 0.328, -13.878], [-2.832, 0.755, -13.754], [-5.628, 0.125, -13.395], [-1.215, 5.284, -12.883], [-7.138, 1.144, -12.939], [-4.381, 1.587, -12.997], [-9.301, 3.064, -12.954], [-3.198, 3.211, -12.938], [-6.033, 2.691, -12.871], [-7.634, 1.442, -11.14], [-4.464, 1.588, -11.072], [-7.604, 4.216, -11.097], [-1.539, 1.582, -11.069], [-1.523, 4.342, -10.884], [-0.047, 2.891, -10.988], [-4.541, 4.253, -10.891], [-6.033, 3.075, -10.886], [-3.004, 3.052, -10.862], [-7.61, 5.73, -10.001], [-4.556, 0.042, -9.994], [-1.536, 0.136, -9.877], [-6.092, 0.062, -9.016], [-9.088, 0.072, -8.968], [-9.1, 2.872, -9.019], [-3.075, 0.102, -8.943], [-6.082, 2.851, -8.99], [-3.024, 2.884, -8.943], [-1.49, 2.921, -7.899], [-7.603, 2.891, -7.913], [-4.556, 2.912, -7.894], [-6.082, 5.736, -7.037], [-9.104, 5.734, -7.016], [-3.047, 5.735, -7.014], [-7.591, 4.51, -7.056], [-4.57, 4.523, -7.035], [-1.51, 4.533, -7.041], [-1.504, 1.346, -6.91], [-7.591, 1.334, -6.905], [-4.572, 1.342, -6.904], [-3.036, 0.149, -5.072], [0.003, 0.148, -5.068], [-6.079, 0.146, -5.074], [-3.038, 2.77, -4.931], [0.0, 2.77, -4.931], [-6.076, 2.77, -4.931], [-1.519, 1.561, -4.864], [-7.596, 1.561, -4.864], [-4.557, 1.561, -4.864], [-3.038, 4.38, -4.054], [0.0, 4.38, -4.054], [-6.076, 4.38, -4.054], [-1.519, 4.423, -3.02], [-7.596, 4.423, -3.02], [-4.557, 4.423, -3.02], [-1.519, 1.426, -2.931], [-7.596, 1.426, -2.931], [-4.557, 1.426, -2.931], [0.0, 1.469, -1.897], [-6.076, 1.469, -1.897], [-3.038, 1.469, -1.897], [-1.519, 4.288, -1.087], [-7.596, 4.288, -1.087], [-4.557, 4.288, -1.087], [0.0, 3.079, -1.02], [-6.076, 3.079, -1.02], [-3.038, 3.079, -1.02], [0.0, 5.69, -0.913], [-6.076, 5.69, -0.913], [-3.038, 5.69, -0.913], [-1.519, 4.504, 0.913], [-7.596, 4.504, 0.913], [-4.557, 4.504, 0.913], [-1.519, 1.308, 1.02], [-7.596, 1.308, 1.02], [-4.557, 1.308, 1.02], [0.0, 0.099, 1.087], [-6.076, 0.099, 1.087], [-3.038, 0.099, 1.087], [-1.519, 2.918, 1.897], [-7.596, 2.918, 1.897], [-4.557, 2.918, 1.897], [0.0, 2.961, 2.931], [-6.076, 2.961, 2.931], [-3.038, 2.961, 2.931], [0.0, 5.772, 3.02], [-6.076, 5.772, 3.02], [-3.038, 5.772, 3.02], [-7.596, 0.006, 4.054], [-4.557, 0.006, 4.054], [-1.519, 0.006, 4.054], [0.0, 2.826, 4.864], [-6.076, 2.826, 4.864], [-3.038, 2.826, 4.864], [-7.596, 1.616, 4.931], [-4.557, 1.616, 4.931], [-1.519, 1.616, 4.931], [-7.597, 4.234, 5.068], [-4.543, 4.235, 5.068], [-1.532, 4.236, 5.071], [-0.013, 3.052, 6.892], [-6.065, 3.046, 6.892], [-3.04, 3.039, 6.926], [-6.068, 5.658, 6.982], [-0.012, 5.649, 7.006], [-3.039, 5.657, 7.068], [-7.591, 4.456, 7.029], [-4.561, 4.448, 7.033], [-1.525, 4.444, 7.036], [-0.03, 1.463, 7.826], [-6.036, 1.458, 7.84], [-3.053, 1.47, 7.92], [-7.596, 1.483, 8.835], [-1.51, 1.506, 8.966], [-4.571, 1.46, 8.989], [-7.581, 4.325, 8.987], [-4.592, 4.323, 9.0], [-1.497, 4.33, 9.016], [-3.053, 4.412, 9.958], [-9.086, 4.408, 10.007], [-6.088, 4.274, 10.042], [-7.566, 1.426, 10.696], [-1.515, 1.313, 10.868], [-9.042, 0.195, 10.954], [-3.077, 2.846, 10.994], [-6.137, 2.684, 11.004], [-3.048, 0.121, 11.016], [-4.607, 1.434, 10.965], [-9.009, 2.828, 11.054], [-6.131, 0.065, 11.067], [-1.558, 1.626, 12.806], [-3.062, 2.97, 12.884], [-0.107, 2.909, 12.95], [-4.404, 1.495, 12.976], [-1.482, 4.117, 13.412], [-6.08, 5.606, 13.357], [-8.003, 1.47, 13.606], [-4.3, 4.132, 13.691], [-7.833, 4.099, 13.666], [-2.89, 5.832, 13.673], [-9.098, 5.59, 14.789], [-7.325, 2.723, 14.845], [-4.326, 2.958, 15.602], [-4.363, 5.774, 16.793], [-2.051, 1.316, 16.659], [-6.648, 1.35, 16.806], [-8.973, 2.834, 16.829], [-6.702, 4.325, 16.88], [-2.057, 4.385, 16.974], [-8.996, 5.878, 18.386], [-4.65, 2.848, 18.716], [-1.502, 2.68, 19.073], [-6.153, 5.776, 19.143], [-7.625, 2.854, 19.766], [-3.018, 5.687, 19.695], [-7.696, 5.723, 21.494], [-3.111, 2.847, 21.245], [-0.816, 1.396, 21.455], [-5.4, 4.265, 21.446], [-0.838, 4.283, 21.483], [-5.372, 1.339, 21.387], [-7.666, 2.899, 23.091], [-3.093, 5.835, 23.01], [-9.4, 5.86, 23.834], [-4.426, 2.612, 23.604], [-6.208, 5.785, 24.149], [-1.534, 2.83, 24.237]]}, "structure_relaxed_in_r2scan": {"lattice_angstrom": [[0.0, 5.808, 0.0], [-9.115, 0.0, 0.0], [1.465, 2.146, 44.337]], "species": ["Au", "Au", "Au", "Au", "Au", "Au", "Au", "Au", "Au", "Ca", "Au", "Ca", "Ca", "Ga", "O", "O", "O", "Ca", "Ga", "Ga", "O", "O", "O", "O", "O", "O", "O", "O", "Ga", "O", "Ga", "Ga", "Ga", "Ga", "Ga", "O", "O", "O", "O", "O", "O", "Ga", "Ga", "Ga", "Ga", "Ga", "Ga", "O", "O", "O", "O", "O", "O", "O", "O", "O", "O", "O", "O", "Ga", "Ga", "Ga", "Ga", "Ga", "Ga", "O", "O", "O", "O", "O", "O", "Ga", "Ga", "Ga", "Ga", "Ga", "Ga", "O", "O", "O", "O", "O", "O", "O", "O", "O", "O", "O", "O", "Ga", "Ga", "Ga", "Ga", "Ga", "Ga", "O", "O", "O", "O", "O", "O", "Ga", "Ga", "Ga", "Ga", "Ga", "Ga", "O", "O", "O", "O", "O", "O", "O", "O", "O", "O", "O", "O", "Ga", "Ga", "Ga", "Ga", "Ga", "Ga", "O", "O", "O", "O", "O", "O", "Ga", "Ga", "Ga", "Ga", "Ga", "O", "O", "O", "O", "Ga", "O", "O", "O", "Ga", "Ga", "O", "O", "Ca", "O", "O", "O", "Ca", "Ca", "Ga", "Ca", "Au", "Au", "Au", "Au", "Au", "Au", "Au", "Au", "Au", "Au", "Ca", "Ca", "Au", "Au", "Au", "Au", "Au", "Au", "Au", "Au", "Au", "Au", "Ca", "Ca"], "cartesian_positions_angstrom": [[-5.626, 2.087, -18.642], [-7.884, 0.545, -19.015], [-0.956, 2.215, -18.505], [-1.063, 5.087, -18.419], [-3.487, 3.769, -18.318], [-3.204, 0.87, -17.356], [-7.755, 3.659, -17.221], [-5.625, 5.35, -17.193], [-5.166, 2.56, -16.0], [-8.706, 0.833, -16.105], [-1.259, 3.593, -16.064], [-3.917, 4.934, -14.601], [-7.314, 4.099, -14.038], [-1.682, 2.555, -13.906], [-8.372, 0.333, -13.935], [-2.65, 0.889, -13.855], [-5.562, 0.159, -13.45], [-1.125, 5.407, -12.827], [-7.063, 1.078, -12.872], [-4.488, 1.931, -13.704], [-9.251, 3.11, -12.912], [-3.148, 3.313, -12.936], [-6.128, 2.703, -12.777], [-7.732, 1.308, -11.13], [-4.498, 1.707, -10.978], [-7.586, 4.136, -10.965], [-1.532, 1.573, -11.031], [-1.507, 4.329, -10.86], [-0.027, 2.87, -10.979], [-4.528, 4.333, -10.862], [-5.94, 3.081, -10.87], [-3.036, 3.038, -10.927], [-7.62, 5.678, -9.945], [-4.56, 0.143, -10.019], [-1.548, 0.112, -9.864], [-6.088, 0.07, -8.977], [-9.111, 0.044, -8.914], [-9.103, 2.848, -8.969], [-3.082, 0.118, -8.911], [-6.077, 2.873, -8.936], [-3.016, 2.922, -8.924], [-1.499, 2.923, -7.896], [-7.6, 2.893, -7.899], [-4.541, 2.925, -7.896], [-6.078, 5.734, -7.041], [-9.114, 5.725, -7.002], [-3.052, 5.732, -7.013], [-7.595, 4.506, -6.996], [-4.57, 4.518, -6.966], [-1.52, 4.52, -6.972], [-1.508, 1.345, -6.866], [-7.596, 1.332, -6.864], [-4.568, 1.348, -6.866], [-3.04, 0.159, -5.034], [0.0, 0.157, -5.03], [-6.082, 0.155, -5.039], [-3.038, 2.77, -4.931], [0.0, 2.77, -4.931], [-6.076, 2.77, -4.931], [-1.519, 1.561, -4.864], [-7.596, 1.561, -4.864], [-4.557, 1.561, -4.864], [-3.038, 4.38, -4.054], [0.0, 4.38, -4.054], [-6.076, 4.38, -4.054], [-1.519, 4.423, -3.02], [-7.596, 4.423, -3.02], [-4.557, 4.423, -3.02], [-1.519, 1.426, -2.931], [-7.596, 1.426, -2.931], [-4.557, 1.426, -2.931], [0.0, 1.469, -1.897], [-6.076, 1.469, -1.897], [-3.038, 1.469, -1.897], [-1.519, 4.288, -1.087], [-7.596, 4.288, -1.087], [-4.557, 4.288, -1.087], [0.0, 3.079, -1.02], [-6.076, 3.079, -1.02], [-3.038, 3.079, -1.02], [0.0, 5.69, -0.913], [-6.076, 5.69, -0.913], [-3.038, 5.69, -0.913], [-1.519, 4.504, 0.913], [-7.596, 4.504, 0.913], [-4.557, 4.504, 0.913], [-1.519, 1.308, 1.02], [-7.596, 1.308, 1.02], [-4.557, 1.308, 1.02], [0.0, 0.099, 1.087], [-6.076, 0.099, 1.087], [-3.038, 0.099, 1.087], [-1.519, 2.918, 1.897], [-7.596, 2.918, 1.897], [-4.557, 2.918, 1.897], [0.0, 2.961, 2.931], [-6.076, 2.961, 2.931], [-3.038, 2.961, 2.931], [0.0, 5.772, 3.02], [-6.076, 5.772, 3.02], [-3.038, 5.772, 3.02], [-7.596, 0.006, 4.054], [-4.557, 0.006, 4.054], [-1.519, 0.006, 4.054], [0.0, 2.826, 4.864], [-6.076, 2.826, 4.864], [-3.038, 2.826, 4.864], [-7.596, 1.616, 4.931], [-4.557, 1.616, 4.931], [-1.519, 1.616, 4.931], [-7.594, 4.228, 5.038], [-4.554, 4.227, 5.036], [-1.517, 4.228, 5.038], [0.004, 3.05, 6.874], [-6.069, 3.046, 6.876], [-3.037, 3.049, 6.876], [-6.069, 5.68, 6.957], [0.008, 5.672, 6.974], [-3.036, 5.668, 6.977], [-7.581, 4.464, 7.022], [-4.562, 4.461, 7.025], [-1.512, 4.462, 7.015], [0.018, 1.47, 7.875], [-6.068, 1.464, 7.891], [-3.046, 1.468, 7.872], [-7.587, 1.475, 8.925], [-1.517, 1.504, 8.907], [-4.548, 1.469, 8.936], [-7.568, 4.336, 8.948], [-4.573, 4.334, 8.957], [-1.509, 4.346, 8.942], [-3.038, 4.414, 9.934], [-9.093, 4.427, 9.938], [-6.076, 4.293, 10.014], [-7.56, 1.439, 10.919], [-1.505, 1.331, 10.83], [-9.078, 0.177, 10.907], [-3.052, 2.844, 10.944], [-6.081, 2.705, 10.936], [-3.035, 0.146, 10.934], [-4.588, 1.437, 10.923], [-9.097, 2.831, 10.917], [-6.077, 0.065, 11.028], [-1.498, 1.626, 12.81], [-3.039, 2.978, 12.847], [-0.115, 3.018, 12.802], [-4.355, 1.49, 12.889], [-1.509, 4.21, 13.135], [-5.996, 5.6, 13.332], [-7.801, 1.54, 12.964], [-4.264, 4.106, 13.689], [-7.822, 4.166, 13.374], [-2.908, 5.842, 13.719], [-9.106, 5.832, 14.186], [-7.088, 2.755, 14.448], [-4.314, 2.964, 15.64], [-4.334, 5.786, 16.784], [-1.995, 1.316, 16.41], [-6.759, 1.157, 16.369], [-8.955, 2.777, 16.307], [-6.71, 4.254, 16.666], [-1.895, 4.442, 16.654], [-9.146, 5.869, 18.629], [-4.797, 2.693, 18.725], [-1.608, 2.731, 18.805], [-6.191, 5.808, 18.923], [-7.702, 2.858, 19.498], [-3.088, 5.688, 19.574], [-7.714, 5.686, 21.358], [-3.135, 2.8, 21.097], [-0.809, 1.388, 21.162], [-5.417, 4.253, 21.271], [-0.852, 4.272, 21.146], [-5.407, 1.294, 21.288], [-7.698, 2.898, 22.746], [-3.353, 5.731, 23.031], [-9.589, 5.769, 23.558], [-4.48, 2.648, 23.472], [-6.304, 5.692, 24.028], [-1.612, 2.872, 23.962]]}}], "notes_on_the_results": {"notes": ["in cell 1 one or more of the contact's atoms have at least four O neighbours, as in their oxide, which the mixed layer's thickness can miss; the barrier is that of this reacted interface", "at electron barriers under 0.31 eV the Fermi level is inside r²SCAN's own conduction band, whose electrons may hold the barrier up", "a negative interface energy may mean that the two crystals gain by reacting, or may come from where a free chemical potential was put in its range. The barrier is that of the arrangements found, and another search could give a different one", "the search could add or remove atoms at the chemical potentials given, as if from a reservoir, and the interface energy includes what that gained; had the two crystals been their only source, with pure elements left over, the same cells would give 0.80 J/m², or less if those elements reacted in turn", "the valence edge is the highest level on the k-mesh, without spin–orbit coupling, so the gap and the hole barrier may be a little over this method's converged values"]}, "run_times": ["structure search with the learned potential PET-MAD (180 atoms): 637 s on 16 vCPUs (AMD EPYC).", "r²SCAN relaxation (180 atoms): 881 s on 16 vCPUs (Intel Xeon).", "r²SCAN single point (180 atoms): 2,640 s on 16 vCPUs (Intel Xeon)."]}